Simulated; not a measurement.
{"formula": "Pr3ReO8", "space_group": "P2_1/c", "property": "Bader charges", "method": {"name": "r²SCAN, with Bader's analysis of the density", "program": "our DFT code", "known_error": "In our tests on ten compounds of lanthanides with 4f in the core, our DFT code's charge on the lanthanide was 0.03 to 0.08 e higher than VASP's, and no other element's differed by more."}, "notes": ["Sites are numbered by element in the order of the structure's list, and are given only where an element's atoms differ by 0.05 e or more.", "A Bader charge is not an oxidation state: in a salt it's usually smaller, and in an alloy it also counts how the atoms share the space.", "Our own script averages the atoms' charges, and gives any maximum of the density on a bond between two like atoms of a non-metal or metalloid to those atoms.", "The values leave out spin–orbit coupling.", "The remaining notes are on the crystal's structure and ground state.", "Pr is calculated as trivalent, with its 4f electrons held in the core, so their moment and levels are left out. Its PAW file is pslibrary's, regenerated with an added f projector that was set by agreement with VASP.", "Pr's filled 4f level can really lie above the anions' bands, and narrow the gap greatly.", "The gap in r²SCAN is usually too narrow, unless a real 4f level lies inside it.", "The ground state's values with spin–orbit coupling are our DFT code's without it, plus the changes that VASP finds in r²SCAN, since our DFT code can't add it with our PAW files that hold 4f electrons in the core."], "caution": "The crystal's structure or ground state is in some doubt; see the notes after the results.", "structure": {"cell": {"a": 7.51, "b": 6.207, "c": 15.036, "beta": 110.52}, "sites": [["Pr", "4e", 0.0987, 0.2394, 0.2003], ["Pr", "4e", 0.1614, 0.2041, 0.4467], ["Pr", "4e", 0.3968, 0.6886, 0.334], ["Re", "4e", 0.3205, 0.7449, 0.091], ["O", "4e", 0.0976, 0.701, 0.9849], ["O", "4e", 0.1456, 0.0279, 0.8391], ["O", "4e", 0.1719, 0.658, 0.1676], ["O", "4e", 0.1834, 0.5279, 0.8269], ["O", "4e", 0.2536, 0.0376, 0.0954], ["O", "4e", 0.373, 0.0456, 0.5907], ["O", "4e", 0.4714, 0.7014, 0.5226], ["O", "4e", 0.476, 0.2056, 0.7926]], "relaxed_in": "r²SCAN", "starting_structure": "a measured one from the Crystallography Open Database"}, "values": {"mean_charges_e": {"Pr": 2.25, "Re": 3.11, "O": -1.23}, "charges_of_unlike_sites_e": {"O1": -1.19, "O2": -1.38, "O3": -1.25, "O4": -1.38, "O5": -1.22, "O6": -1.16, "O7": -1.07, "O8": -1.21}, "mean_basin_volumes_Å3": {"Pr": 16.7, "Re": 8.6, "O": 13.2}}, "ground_state": {"method": "r²SCAN", "program": "our DFT code", "energy_above_hull_meV_per_atom": 0, "magnetic_order_without_4f_moments": "none"}, "notes_on_the_results": {"notes": ["The remaining notes are on the crystal's structure and ground state.", "Learned potentials relaxed some other structures of this formula and put them higher, and DFT didn't calculate them, so one may still be lower."]}, "run_times": {"this_property": ["Our DFT code, r²SCAN single point with Bader charges (48 atoms, 60 k-points): 50 s on 16 vCPUs (AMD EPYC)."]}}